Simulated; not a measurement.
{"formula": "C16H30NiO6", "space_group": "P-1", "property": "relaxed structure and formation energy", "method": {"name": "r²SCAN+rVV10", "program": "dft", "known_error": "On molecular and organic crystals with hydrogen in our tests, none with a Hubbard U, it put 14 formation energies 0.1 eV per atom below their measured enthalpies, and made volumes 5% too small, on average. Its competing phases and elements may have used any of our builds. Put on one zero, their energies agreed within 0.13 meV per atom in nine of ten, but about one magnetic run in fifty ended in another state."}, "notes": ["The hull is built from a list of measured and predicted phases of these elements, in the same method. Most of those were relaxed by a learned potential and then loosely by DFT, which in a few left the potential's cell as it was.", "In our tests the cohesive energies of 22 transition metals missed by 0.4 eV per atom on average, and a compound carries its elements' errors in proportion.", "The formation energy leaves out zero-point energy, which matters with so much hydrogen.", "The cohesive energy is relative to free atoms, and not to free molecules.", "An organic compound can lie far above the hull and still keep, since its bonds change only over high barriers.", "The groups are judged by their atoms' distances, and leave out bonds to metals.", "A label such as H1 counts that element's sites, in the structure's order.", "Our list of phases has no other structure of this formula, so none was compared.", "Without a U, the gap in r²SCAN+rVV10 of a compound with moments on an open d shell can be several times too narrow.", "r²SCAN+rVV10 can choose the wrong magnetic order, or give one to a crystal that really has none."], "caution": "Some of these results are doubtful; see the notes after them.", "structure": {"cell": {"a": 5.14, "b": 9.094, "c": 9.364, "alpha": 94.22, "beta": 99.6, "gamma": 98.37}, "sites": [["Ni", "1a", 0, 0, 0], ["H", "2i", 0.0124, 0.461, 0.3721], ["H", "2i", 0.0415, 0.1073, 0.582], ["H", "2i", 0.0891, 0.3027, 0.6295], ["H", "2i", 0.0678, 0.4625, 0.8652], ["H", "2i", 0.1235, 0.8189, 0.2842], ["H", "2i", 0.3033, 0.4023, 0.4567], ["H", "2i", 0.3047, 0.5727, 1.0076], ["H", "2i", 0.317, 0.2694, 0.8796], ["H", "2i", 0.3202, 0.5311, 0.3257], ["H", "2i", 0.3425, 0.5812, 0.8243], ["H", "2i", 0.3156, 0.8718, 0.6391], ["H", "2i", 0.4147, -0.0031, 0.8572], ["H", "2i", 0.3516, 0.6862, 0.5837], ["H", "2i", 0.4819, 0.1902, 0.7494], ["H", "2i", 0.4536, 0.1629, 0.4755], ["C", "2i", 0.0409, 0.6992, 0.8886], ["C", "2i", 0.0616, 0.194, 0.6721], ["C", "2i", 0.1591, 0.3009, 0.2359], ["C", "2i", 0.2016, 0.4297, 0.353], ["C", "2i", 0.196, 0.5704, 0.8971], ["C", "2i", 0.2935, 0.1812, 0.7904], ["C", "2i", 0.3246, 0.1906, 0.2509], ["C", "2i", 0.4582, 0.7994, 0.6169], ["O", "2i", 0.105, 0.7983, 0.9961], ["O", "2i", 0.2466, 0.0392, 0.8455], ["O", "2i", 0.3078, 0.0764, 0.1596]], "relaxed_in": "r²SCAN+rVV10", "before_relaxation": {"source": "a measured one from the Crystallography Open Database", "space_group": "P-1", "cell": {"a": 5.177, "b": 9.326, "c": 9.649, "alpha": 95.39, "beta": 100.04, "gamma": 97.16}, "sites": [["Ni", "1a", 0, 0, 0], ["H", "2i", 0.0248, 0.4586, 0.3737], ["H", "2i", 0.0529, 0.1049, 0.6003], ["H", "2i", 0.073, 0.2786, 0.6338], ["H", "2i", 0.0966, 0.4851, 0.8747], ["H", "2i", 0.1065, 0.8291, 0.2887], ["H", "2i", 0.2691, 0.3953, 0.4463], ["H", "2i", 0.2927, 0.5829, 0.998], ["H", "2i", 0.3011, 0.254, 0.8679], ["H", "2i", 0.303, 0.5031, 0.3276], ["H", "2i", 0.318, 0.5816, 0.8398], ["H", "2i", 0.3379, 0.8535, 0.643], ["H", "2i", 0.3631, 0.0108, 0.8567], ["H", "2i", 0.3729, 0.7034, 0.5903], ["H", "2i", 0.4465, 0.182, 0.7603], ["H", "2i", 0.454, 0.1748, 0.4539], ["C", "2i", 0.0463, 0.7039, 0.8883], ["C", "2i", 0.0543, 0.1824, 0.6763], ["C", "2i", 0.1505, 0.297, 0.2343], ["C", "2i", 0.1905, 0.4238, 0.3503], ["C", "2i", 0.2047, 0.5776, 0.8994], ["C", "2i", 0.2843, 0.1763, 0.7936], ["C", "2i", 0.316, 0.1884, 0.2487], ["C", "2i", 0.4699, 0.8021, 0.6209], ["O", "2i", 0.1083, 0.8017, 0.9931], ["O", "2i", 0.2466, 0.0413, 0.8519], ["O", "2i", 0.3036, 0.0766, 0.159]]}}, "values": {"formation_energy_eV_per_atom": -0.357, "energy_above_hull_meV_per_atom": 115, "cohesive_energy_eV_per_atom": 4.42, "band_gap_eV": 2.62, "gap_is_direct": false, "least_direct_gap_eV": 2.68, "density_g_per_cm3": 1.47, "volume_Å3_per_atom": 8.02, "magnetic_order": "ferromagnetic", "kind_of_order_is_decided_in_this_method": false, "net_moment_μB_per_formula_unit": 2.0, "covalent_groups_of_non_metals_per_formula_unit": {"C6H9O2": 2, "C2H6O": 2}, "dimensions_of_bonding": 0, "is_polar": false, "nearest_neighbours_Å": {"H–O": 0.99, "H–C": 1.09, "C–O": 1.27, "C–C": 1.41, "Ni–O": 1.99}, "neighbours": {"Ni": "6 O (4 at 1.99 and 2 at 2.09 Å) [NiO₆ octahedron, angles 85 to 95°]", "H1, H2, H3, H4, H5, H6, H7, H8, H9, H10, H11, H13, H14 and H15": "1 C at 1.09 to 1.10 Å", "H12": "1 O at 0.99 Å, facing 1 O at 1.69 Å (O–H···O 169°)", "C1 and C7": "1 O at 1.27 to 1.28 Å and 2 C at 1.41 to 1.51 Å", "C2, C4, C5 and C8": "3 H at 1.09 to 1.10 Å and 1 C at 1.51 Å", "C3": "3 C (1 at 1.41, 1 at 1.42 and 1 at 1.51 Å)", "C6": "2 H at 1.09 Å (108° apart), 1 O at 1.43 Å and 1 C at 1.51 Å (O–C–C 109°)", "O1 and O3": "1 C at 1.27 to 1.28 Å and 1 Ni at 1.99 Å (C–O–Ni 125 to 126°)", "O2": "1 H at 0.99 Å, 1 C at 1.43 Å and 1 Ni at 2.09 Å (C–O–Ni 122°)"}, "lowest_mixture_of_other_formulas": [{"formula": "CH4", "space_group": "I-43m", "share_of_atoms": 0.424, "formation_energy_eV_per_atom": -0.258, "structure_is_from": "the Materials Project"}, {"formula": "H2O", "space_group": "R-3", "share_of_atoms": 0.34, "formation_energy_eV_per_atom": -1.067, "structure_is_from": "the Materials Project"}, {"formula": "C", "share_of_atoms": 0.217}, {"formula": "Ni", "share_of_atoms": 0.019}], "energy_above_that_mixture_meV_per_atom": 115}, "measured": ["Measured at 98 K: a = 5.177 Å, b = 9.326 Å, c = 9.649 Å, α = 95.39°, β = 100.04° and γ = 97.16° (Inorganic Chemistry, 2001; COD 4320219). The relaxed volume is 6.0% smaller. In the measured cell, the relaxed fractional coordinates put every atom but H within 0.13 Å of its measured place, and every H within 0.32 Å. A measured place of H is often rough, above all where it was found with X-rays, which hardly see H and put it too near the atom that it is bonded to."], "notes_on_the_results": {"notes": ["DFT reaches this structure both by itself and after a learned potential has taken the relaxation's first steps. No distortion of lower symmetry was looked for, except any that an order of spins or orbitals brings, so the crystal may be unstable against one.", "Another state ties with parallel spins, which are shown by convention.", "The lowest orders that were compared lie within 1 meV per magnetic atom of each other, so in this method the crystal would order only below about 10 K, if at all, unless other pairs of spins couple more strongly.", "Its volume ends 6% smaller than in the measured structure from which it began. The calculation leaves out thermal and zero-point expansion.", "The strongest bonds, judged by their lengths, form separate NiH₃₀C₁₆O₆ groups, and the shortest contact between those is H–O at 1.69 Å. Between atoms other than H it is O–O at 2.66 Å.", "The formation energy is relative to ferromagnetic fcc Ni, H₂ molecules, graphite and O₂ molecules.", "The magnetic order is undecided, since the lowest states are too close to rank with confidence.", "The band gap runs from the top of the valence bands at the zone-boundary point k = (0.5, −0.5, 0) in the majority spin to the bottom of the conduction bands at the zone-boundary point k = (0, 0.5, 0) in the other. The least direct gap within one spin lies at the zone-boundary point k = (0, 0, 0.5). Here k is in the reciprocal axes of the conventional cell."]}, "run_times": {"relaxation_and_ground_state": ["The learned potential PET-OMat, first guess at the structure, which DFT may not use (53 atoms): 30 s on 4 vCPUs (AMD EPYC).", "r²SCAN+rVV10 single point, 16 runs: from 8 s (53 atoms, 20 k-points, spin-polarised) to 30 s (53 atoms, 96 k-points, spin-polarised) on 16 vCPUs, summing to 3.9 min.", "r²SCAN+rVV10 relaxation, 5 runs (spin-polarised): from 14 s (53 atoms, 24 k-points, 2 steps) to 75 s (53 atoms, 20 k-points, 16 steps) on 16 vCPUs, summing to 3.5 min.", "r²SCAN+rVV10 single point with band energies, 3 runs (53 atoms, 96 k-points, spin-polarised): from 30 s (bands at 15 k-points) to 39 s (bands at 109 k-points) on 16 vCPUs (AMD EPYC), summing to 1.7 min.", "Together these used 2.5 vCPU-hours."]}}